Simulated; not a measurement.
{"property": "hyperfine couplings of a paramagnetic defect, as ESR and ENDOR would see them", "host": "β-Ga₂O₃", "formula": "Ga2O3", "defect": "C on a site of O next to N on a site of O", "symbol": "C_O–N_O", "charge": 0, "spin_S": "1/2", "lies_on": "site 3 of O's 3 kinds (3 Ga at a mean 1.87 Å in the crystal) and site 3 of O's 3 kinds (3 Ga at a mean 1.87 Å in the crystal)", "method": "Every coupling is calculated by DFT, and not measured, in the plane-wave PAW program VASP 6.6.1 (a patched build), with the tensors as in Szász, Hornos, Marsman and Gali (Phys. Rev. B 88, 075202). Each is under its method's name: the screened hybrid HSE06; DD-PBE0, an unscreened hybrid with a share of 1/ε∞ = 0.265 of exact exchange (with ε∞ from r²SCAN in our DFT code); the meta-GGA r²SCAN; or the GGA PBEsol. With less exact exchange a trapped carrier tends to spread further. The cell has 170 sites, on r²SCAN's lattice from our DFT code, with the Γ point alone, a cutoff of 405 eV and the PAW files C, Ga_d_GW, N and O. The starting structure and the spin came from an earlier search over sites, shapes and spins, in r²SCAN and HSE06 in our DFT code. HSE06 relaxed it at that spin, aiming at forces under 0.05 eV/Å. Each method was then made self-consistent at that one structure and spin, from HSE06's orbitals. The contact term includes VASP's perturbative term for the core's polarisation at C, N and O, which VASP finds with a GGA's potential in every method. It leaves out the frozen core's polarisation at Ga. The calculation is scalar-relativistic, with no spin–orbit coupling, and so has no g shift and no orbital term. It has no vibrations either. Nuclear spins, moments and abundances are from EasySpin's table, after Stone (IAEA INDC(NDS)-0658 and 0650).", "lab_check": "For nuclei other than transition-metal guests' own, the method passed its check against 73 measured couplings of 45 centres: HSE06's median error in a coupling's size was 7%, with 65 within 30%. DD-PBE0's was 7%, r²SCAN's 10% and PBEsol's 19%. HSE06's median error in 16 measured quadrupole couplings' sizes was 8%, and 58 of 71 centres had the point group of their source's model. Signs weren't checked, and many of the measured values were read from abstracts or from others' tables. Another 8 measured centres have no finished calculation.", "known_error": "In tests in HSE06 on a few centres, the largest coupling of the atom with the most spin changed by up to 7% in a cell twice as large (5 centres, in SiC, AlN, Si₃N₄ and HfO₂), by up to 3% with a higher cutoff and finer grids (9 centres), and by under 1% when relaxed further (10). In the first two of those tests, weaker couplings changed by up to 11% and 6%. All of those were at the Γ point. For five more centres in smaller cells of InGaZnO₄, In₂O₃ and ZnO, three of them at a mean-value point, the higher cutoff and finer grids changed none by over 4%. In narrower gaps the spin reaches further, and the errors are larger: for Se⁺ in Si, in PBEsol, 512 sites on a mesh changed the nearest Si's coupling by about 20%, and a weaker one by over a factor of two. Each PAW file was tested on a few small radicals or free ions, against all-electron X2C in PySCF in the same functional, with the coupling's operator by our own code. Each isotope below has VASP's error in a for the worst test with s-like spin, and for the worst with pure p or d spin, whose a comes from polarisation alone, where there was such a test. Those errors are percentages of the all-electron HSE06 value, and a positive one lies on the side away from zero. With p or d spin, much of r²SCAN's and PBEsol's difference from HSE06 in a is this error in the core's treatment, so b and the atoms' spins compare the functionals more fairly. The field gradients weren't tested in that way. Quadrupole couplings of B, Zn, Ga, Ge and In may be somewhat off. Searching 61 defects again, with three times the random moves, found a lower state at 7 of their 183 stable charges (4%).", "definitions": "Couplings are for H = S·A·I, with the state's whole spin S, and include the sign of the isotope's magnetic moment. The isotropic part a is the contact term. The axial part b is half of the dipolar principal value of largest size, so an axial tensor has a + 2b along its axis and a − b across it. At g = 2, 28.0 MHz splits a line by 1 mT. Vzz is the electric field gradient's principal value of largest size, and η is |Vxx − Vyy|/|Vzz|. In the methods other than HSE06, b and Vzz are from the principal values whose axes lie nearest to HSE06's. An atom's spin is the net spin, in electrons, of all the space that is nearer to it than to any other atom, so a vacancy's is shared among its neighbours. The parts by angular momentum are those within its PAW sphere, which misses much of a diffuse orbital and can take in some of a neighbour's. Places are in Å from the defect's middle. They and the axes are in the Cartesian frame of the primitive cell below. A small v is a vacancy.", "notes": ["In the search this charge was never the lowest, at any Fermi level in the gap, so it would be seen only out of equilibrium, as after light or irradiation."], "structure_in_HSE06": {"in_words": "One C lies 0.75 Å from a 3-fold site of O, with 1 N at 1.43 Å and 3 Ga at 2.01 to 2.06 Å. One N lies 0.65 Å from a 3-fold site of O, with 1 C at 1.43 Å and 3 Ga at 1.97 to 2.06 Å. Those two atoms are 1.43 Å apart.", "atoms_as_element_x_y_z_spin": ["C -0.21 0.00 0.68 0.50", "N 0.21 0.00 -0.68 0.14", "Ga -0.68 -1.53 -1.55 0.02", "Ga -0.68 1.53 -1.55 0.02", "Ga -2.18 0.00 1.08 0.00", "Ga 0.79 1.49 1.69 0.08", "Ga 2.25 0.00 -0.93 0.00", "Ga 0.79 -1.49 1.69 0.08"]}, "spin_on_all_atoms_by_element": {"HSE06": {"C": 0.5, "Ga": 0.2, "N": 0.14, "O": 0.16}, "DD-PBE0": {"C": 0.5, "Ga": 0.2, "N": 0.14, "O": 0.15}, "r²SCAN": {"C": 0.49, "Ga": 0.2, "N": 0.14, "O": 0.17}, "PBEsol": {"C": 0.44, "Ga": 0.2, "N": 0.15, "O": 0.21}}, "isotopes": {"¹³C": {"I": "1/2", "γ/2π_MHz/T": 10.708, "natural_abundance_percent": 1.07, "tests_on_radicals": {"with s-like spin": {"all_electron_a_in_HSE06_MHz": 288, "VASP's_error_percent": {"HSE06": 1, "r²SCAN": 9, "PBEsol": 5}}, "with pure p spin": {"all_electron_a_in_HSE06_MHz": 83.2, "VASP's_error_percent": {"HSE06": 5, "r²SCAN": 40, "PBEsol": 19}}, "VASP's_error_in_b_in_HSE06_percent": 3}}, "¹⁴N": {"I": "1", "γ/2π_MHz/T": 3.078, "Q_barn": 0.02044, "natural_abundance_percent": 99.632, "tests_on_radicals": {"with s-like spin": {"all_electron_a_in_HSE06_MHz": 127, "VASP's_error_percent": {"HSE06": 2, "r²SCAN": 13, "PBEsol": 5}}, "with pure p spin": {"all_electron_a_in_HSE06_MHz": 26.2, "VASP's_error_percent": {"HSE06": 6, "r²SCAN": 67, "PBEsol": 22}}, "VASP's_error_in_b_in_HSE06_percent": 3}}, "⁶⁹Ga": {"I": "3/2", "γ/2π_MHz/T": 10.248, "Q_barn": 0.171, "natural_abundance_percent": 60.108, "tests_on_radicals": {"with s-like spin": {"all_electron_a_in_HSE06_MHz": 1783, "VASP's_error_percent": {"HSE06": -1, "r²SCAN": -3, "PBEsol": 0}}, "with pure p spin": {"all_electron_a_in_HSE06_MHz": -310, "VASP's_error_percent": {"HSE06": 22, "r²SCAN": 31, "PBEsol": 5}}, "VASP's_error_in_b_in_HSE06_percent": -2}}, "¹⁷O": {"I": "5/2", "γ/2π_MHz/T": -5.774, "Q_barn": -0.0256, "natural_abundance_percent": 0.038, "tests_on_radicals": {"with s-like spin": {"all_electron_a_in_HSE06_MHz": -275, "VASP's_error_percent": {"HSE06": 3, "r²SCAN": 15, "PBEsol": 6}}, "with pure p spin": {"all_electron_a_in_HSE06_MHz": -58.8, "VASP's_error_percent": {"HSE06": 5, "r²SCAN": 69, "PBEsol": 19}}, "VASP's_error_in_b_in_HSE06_percent": 2}}}, "about_the_shells": "No symmetry was imposed on the runs. The approximate point group has those of the crystal's operations that keep the nearby atoms within 0.07 Å (0.2 Å in a flexible network, if its bonds match), and the main spins and their couplings within 15%, in HSE06 or on a mesh if one was run. Spins and tensors are averaged over it, since the supercell and its k-point often have less symmetry than the defect. Where they split like nuclei by more than that, the group found is too low. A shell is the nuclei of one element that lie about as far from the defect's middle and whose principal values match within about 5% of the largest, by symmetry or by chance. Its values are their mean, and its place, neighbours and axis are those of one of them. Only the defect's own atoms, those with the most spin and the most strongly coupled are given, and none that lies nearly as close to the defect's image in the next cell. The values are for one frozen structure, whose spin can be gathered on fewer atoms than ESR finds. A real centre that hops or tunnels between like distortions shows their average, and one on another of the host's sites may differ.", "approximate_point_group": "Cs", "shells": [{"nucleus": "¹³C", "count": 1, "role": "the defect's own and the one with the most spin in HSE06", "place_Å": "-0.21 0.00 0.68", "neighbours": "1 N at 1.43 Å and 3 Ga at 2.01 to 2.06 Å", "spin_on_each_atom": {"HSE06": 0.498, "DD-PBE0": 0.502, "r²SCAN": 0.492, "PBEsol": 0.443}, "spin_in_its_sphere_in_HSE06": {"s": 0.015, "p": 0.262}, "isotropic_a_MHz": {"HSE06": 40.3, "DD-PBE0": 40.6, "r²SCAN": 87.4, "PBEsol": 34.5}, "core's_part_of_a_in_HSE06_MHz": -55.4, "axial_b_MHz": {"HSE06": 48.7, "DD-PBE0": 49.0, "r²SCAN": 50.4, "PBEsol": 42.6}, "principal_values_in_HSE06_MHz": [138, -9.55, -7.32], "axis_of_b_in_HSE06": "0.00 1.00 0.00"}, {"nucleus": "¹⁴N", "count": 1, "role": "the defect's own", "place_Å": "0.21 0.00 -0.68", "from_the_nearest_atom_with_the_most_spin_Å": 1.43, "neighbours": "1 C at 1.43 Å and 3 Ga at 1.97 to 2.06 Å", "spin_on_each_atom": {"HSE06": 0.145, "DD-PBE0": 0.144, "r²SCAN": 0.137, "PBEsol": 0.147}, "spin_in_its_sphere_in_HSE06": {"s": 0.003, "p": 0.091}, "isotropic_a_MHz": {"HSE06": 3.18, "DD-PBE0": 3.23, "r²SCAN": 9.31, "PBEsol": 1.61}, "core's_part_of_a_in_HSE06_MHz": -7.29, "axial_b_MHz": {"HSE06": 7.87, "DD-PBE0": 7.87, "r²SCAN": 7.4, "PBEsol": 7.55}, "principal_values_in_HSE06_MHz": [18.9, -4.72, -4.66], "axis_of_b_in_HSE06": "0.00 1.00 0.00", "quadrupole_coupling_eQVzz/h_MHz": {"HSE06": -1.89, "DD-PBE0": -1.9, "r²SCAN": -1.85, "PBEsol": -1.76}, "η_in_HSE06": 0.9}, {"nucleus": "⁶⁹Ga", "count": 2, "place_Å": "0.79 1.49 1.69", "from_the_nearest_atom_with_the_most_spin_Å": 2.05, "neighbours": "3 O at 1.83 to 1.86 Å and 1 C at 2.05 Å", "spin_on_each_atom": {"HSE06": 0.076, "DD-PBE0": 0.076, "r²SCAN": 0.073, "PBEsol": 0.071}, "spin_in_its_sphere_in_HSE06": {"s": 0.023, "p": 0.048, "d": 0.013}, "isotropic_a_MHz": {"HSE06": 409, "DD-PBE0": 410, "r²SCAN": 394, "PBEsol": 397}, "axial_b_MHz": {"HSE06": 35.0, "DD-PBE0": 35.2, "r²SCAN": 34.2, "PBEsol": 32.3}, "principal_values_in_HSE06_MHz": [479, 375, 374], "axis_of_b_in_HSE06": "0.62 0.67 0.42", "quadrupole_coupling_eQVzz/h_MHz": {"HSE06": -23.2, "DD-PBE0": -23.3, "r²SCAN": -22.4, "PBEsol": -22.2}, "η_in_HSE06": 0.59}, {"nucleus": "⁶⁹Ga", "count": 2, "place_Å": "-0.68 -1.53 -1.55", "from_the_nearest_atom_with_the_most_spin_Å": 2.75, "neighbours": "3 O at 1.83 to 1.84 Å and 1 N at 1.97 Å", "spin_on_each_atom": {"HSE06": 0.024, "DD-PBE0": 0.024, "r²SCAN": 0.024, "PBEsol": 0.026}, "spin_in_its_sphere_in_HSE06": {"s": 0.009, "p": 0.017, "d": 0.004}, "isotropic_a_MHz": {"HSE06": 174, "DD-PBE0": 173, "r²SCAN": 189, "PBEsol": 190}, "axial_b_MHz": {"HSE06": 12.0, "DD-PBE0": 12.0, "r²SCAN": 11.8, "PBEsol": 12.7}, "principal_values_in_HSE06_MHz": [198, 162, 161], "axis_of_b_in_HSE06": "0.58 0.75 0.33", "quadrupole_coupling_eQVzz/h_MHz": {"HSE06": -19.0, "DD-PBE0": -19.1, "r²SCAN": -18.2, "PBEsol": -18.2}, "η_in_HSE06": 0.69}, {"nucleus": "⁶⁹Ga", "count": 1, "place_Å": "-2.18 0.00 1.08", "from_the_nearest_atom_with_the_most_spin_Å": 2.01, "neighbours": "5 O at 1.95 to 2.21 Å and 1 C at 2.01 Å", "spin_on_each_atom": {"HSE06": -0.003, "DD-PBE0": -0.003, "r²SCAN": -0.005, "PBEsol": -0.001}, "spin_in_its_sphere_in_HSE06": {"s": -0.007, "p": -0.005, "d": 0.003}, "isotropic_a_MHz": {"HSE06": -130, "DD-PBE0": -132, "r²SCAN": -134, "PBEsol": -115}, "axial_b_MHz": {"HSE06": 1.82, "DD-PBE0": 1.85, "r²SCAN": 1.93, "PBEsol": 1.4}, "principal_values_in_HSE06_MHz": [-133, -131, -127], "axis_of_b_in_HSE06": "0.00 1.00 0.00", "quadrupole_coupling_eQVzz/h_MHz": {"HSE06": -43.0, "DD-PBE0": -43.3, "r²SCAN": -42.2, "PBEsol": -40.6}, "η_in_HSE06": 0.46}, {"nucleus": "¹⁷O", "count": 2, "place_Å": "-0.24 -3.02 1.43", "from_the_nearest_atom_with_the_most_spin_Å": 3.11, "neighbours": "3 Ga at 1.84 to 1.96 Å", "spin_on_each_atom": {"HSE06": 0.031, "DD-PBE0": 0.031, "r²SCAN": 0.033, "PBEsol": 0.034}, "spin_in_its_sphere_in_HSE06": {"s": 0.002, "p": 0.025}, "isotropic_a_MHz": {"HSE06": -17.0, "DD-PBE0": -17.1, "r²SCAN": -18.0, "PBEsol": -14.8}, "core's_part_of_a_in_HSE06_MHz": 3.98, "axial_b_MHz": {"HSE06": -5.21, "DD-PBE0": -5.2, "r²SCAN": -5.58, "PBEsol": -5.5}, "principal_values_in_HSE06_MHz": [-27.4, -11.9, -11.7], "axis_of_b_in_HSE06": "0.19 0.97 -0.13", "quadrupole_coupling_eQVzz/h_MHz": {"HSE06": 6.91, "DD-PBE0": 6.9, "r²SCAN": 6.78, "PBEsol": 6.82}, "η_in_HSE06": 0.03}, {"nucleus": "⁶⁹Ga", "count": 1, "place_Å": "2.25 0.00 -0.93", "from_the_nearest_atom_with_the_most_spin_Å": 2.94, "neighbours": "5 O at 1.94 to 2.10 Å and 1 N at 2.06 Å", "spin_on_each_atom": {"HSE06": 0.0, "DD-PBE0": 0.0, "r²SCAN": 0.0, "PBEsol": 0.0}, "spin_in_its_sphere_in_HSE06": {"s": -0.001, "p": -0.001, "d": 0.001}, "isotropic_a_MHz": {"HSE06": -21.5, "DD-PBE0": -21.4, "r²SCAN": -23.7, "PBEsol": -22.2}, "axial_b_MHz": {"HSE06": -0.53, "DD-PBE0": -0.53, "r²SCAN": -0.55, "PBEsol": -0.59}, "principal_values_in_HSE06_MHz": [-22.5, -21.2, -20.7], "axis_of_b_in_HSE06": "0.63 0.00 0.78", "quadrupole_coupling_eQVzz/h_MHz": {"HSE06": 14.0, "DD-PBE0": 14.1, "r²SCAN": 13.7, "PBEsol": 13.4}, "η_in_HSE06": 0.5}, {"nucleus": "⁶⁹Ga", "count": 2, "place_Å": "0.74 4.54 1.72", "from_the_nearest_atom_with_the_most_spin_Å": 4.75, "neighbours": "4 O at 1.84 to 1.87 Å", "spin_on_each_atom": {"HSE06": 0.002, "DD-PBE0": 0.002, "r²SCAN": 0.003, "PBEsol": 0.003}, "spin_in_its_sphere_in_HSE06": {"s": 0.001, "p": 0.002, "d": 0.001}, "isotropic_a_MHz": {"HSE06": 13.3, "DD-PBE0": 13.1, "r²SCAN": 15.7, "PBEsol": 18.3}, "axial_b_MHz": {"HSE06": 1.45, "DD-PBE0": 1.44, "r²SCAN": 1.62, "PBEsol": 1.74}, "principal_values_in_HSE06_MHz": [16.2, 12.0, 11.7], "axis_of_b_in_HSE06": "0.71 0.68 0.18", "quadrupole_coupling_eQVzz/h_MHz": {"HSE06": 15.3, "DD-PBE0": 15.3, "r²SCAN": 15.0, "PBEsol": 15.1}, "η_in_HSE06": 0.56}], "agreement_between_methods": {"about": "Each is against HSE06. The overlap is 1 − Σ|s − s′|/Σ(|s| + |s′|) over all atoms, and is 1 where their spins are the same. The counts and the mean are over the shells above that have a principal value of 5 MHz or more in HSE06, and the mean is of the changes' sizes, in the principal value whose axis lies nearest to that of HSE06's largest. DD-PBE0 has nearly HSE06's share of exact exchange in this host, so their agreement is little test.", "DD-PBE0": {"overlap_of_the_atoms'_spins": 1.0, "shells_with_the_same_sign_of_a": "8 of 8", "same_strongest_shell": true, "mean_change_in_the_largest_principal_value_percent": 1}, "r²SCAN": {"overlap_of_the_atoms'_spins": 0.98, "shells_with_the_same_sign_of_a": "8 of 8", "same_strongest_shell": true, "mean_change_in_the_largest_principal_value_percent": 14}, "PBEsol": {"overlap_of_the_atoms'_spins": 0.94, "shells_with_the_same_sign_of_a": "8 of 8", "same_strongest_shell": true, "mean_change_in_the_largest_principal_value_percent": 12}}, "host_crystal": {"space_group": "C2/m", "primitive_cell_Å": ["0.0000 3.0398 0.0000", "-1.3888 0.0000 5.6410", "6.1283 -1.5199 0.0022"], "supercell_matrix": [[-2, -2, -1], [-4, 1, 0], [1, -1, -2]], "nearest_image_Å": 12.6}, "run_times": ["a rough start in PBEsol or PBEsol+U, an HSE06 relaxation, and the couplings in HSE06 and then in the three other methods, in VASP (170 atoms): 6,762 s on 32 vCPUs (AMD EPYC)."]}